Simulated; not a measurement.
{"formula": "MgV2Ni9", "space_group": "P4/mmm", "property": "orbital make-up of the electronic states", "method": {"name": "r²SCAN, with Löwdin's projections of the states", "program": "our DFT code", "known_error": "In our tests on 61 crystals, our DFT code and VASP agreed within 0.05 eV on a centre and 1 point on a share nine times in ten, but another choice of orbitals often changes a share by 10 to 60% of itself, and typically moves a centre by 0.1 eV, or by 0.3 for an early metal's d and 0.7 for a metal's p."}, "notes": ["Our DFT code projects the states on free atoms' orbitals, made orthogonal by Löwdin's method, and our own script averages over energy, so counts and shares are approximate.", "A shell's centre is the mean energy of the middle 80% of its filled states, over all its element's atoms, and its marks are the means around their 10% and 90% points. Its count includes its share of the bonds, so a formally empty shell has one too.", "Energies are from the Fermi level, and states are counted down to −12 eV, or −17 for V 3d. A shell may have gaps between its marks, so its centre is a mean and needn't be a level. Weight in a distant band can pull a mark far out, and the centre too.", "Densities of states are of both spins, and are converged to about 5%, except beside narrow peaks and in dips. Those at the Fermi level are averaged over about 0.1 eV, so beside a steep edge they take in its tail.", "The rest of the states lies in shells that aren't named, such as most elements' outer s, or in no orbital, as between the atoms. Most metals' empty p shells aren't projected on, so their neighbours' counts and shares take in part of that weight."], "values": {"filled_shells": {"V 3d": {"electrons_per_atom": 3.9, "centre_eV": -3.14, "lower_mark_eV": -5.1, "upper_mark_eV": -1.1}, "Ni 3d": {"electrons_per_atom": 8.9, "centre_eV": -2.44, "lower_mark_eV": -4.2, "upper_mark_eV": -1.0}}, "states_at_the_fermi_level_per_eV_per_atom": 0.24, "mean_states_per_eV_per_atom_in_ranges_from_the_fermi_level": {"−1.5 to 0 eV": 1.14, "−0.3 to 0 eV": 0.098, "0 to 0.3 eV": 1.41, "0 to 1.5 eV": 1.06}, "shares_at_the_fermi_level_percent": {"V 3d": 47, "Ni 3d": 41, "the rest": 11}, "states_at_the_fermi_level_per_eV_per_atom_of_its_element": {"V 3d": 0.68, "Ni 3d": 0.13}}, "structure": {"cell": {"a": 3.543, "c": 10.615}, "sites": [["Mg", "1a", 0, 0, 0], ["V", "2g", 0, 0, 0.33], ["Ni", "1c", 0.5, 0.5, 0], ["Ni", "2e", 0, 0.5, 0.5], ["Ni", "2h", 0.5, 0.5, 0.3389], ["Ni", "4i", 0, 0.5, 0.1775]], "relaxed_in": "r²SCAN", "starting_structure": "a calculated one from the Alexandria database"}, "ground_state": {"method": "r²SCAN", "program": "our DFT code", "energy_above_hull_meV_per_atom": 9, "magnetic_order": "none"}, "notes_on_the_results": {"notes": ["Within 1.5 eV of the Fermi level the density of states, per eV and atom and averaged over about 0.1 eV, is highest (2.42) at the lower end of that range. Within 1.5 eV of the Fermi level it is lowest (0.089) at −0.15 eV."]}, "run_times": {"this_property": ["Our DFT code, r²SCAN single point with density of states (12 atoms, 400 k-points, 2,527-point k-mesh for the density of states): 26 s on 16 vCPUs (AMD EPYC)."]}}